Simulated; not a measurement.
{"formula": "Ba2Sr2Pt3", "space_group": "C2/m", "property": "plasma frequency and Fermi velocity", "method": {"name": "r²SCAN", "program": "The DFT code and BoltzTraP2 26.3.1", "known_error": "In our tests on 28 metals, its plasma frequencies missed the measured ones by 13% in the median and were mostly too high, most of all in the magnets Fe and FeSn, at 1.7 and 2.6 times the measured."}, "notes": ["BoltzTraP2 interpolated the bands from 704 irreducible k-points. The sums over the Fermi surface are at 300 K, without spin–orbit coupling. The plasma frequency is Drude's, unscreened. All electrons are taken to have one mean free path λ, which isn't calculated. Correlations that make electrons heavier are left out."], "values": {"plasma_frequency_eV": 1.85, "rms_fermi_velocity_1e5_m_per_s": 3.26, "resistivity_times_mean_free_path_1e-16_ohm_m2": 54.5, "lowest_plasma_frequency_eV": 1.56, "highest_plasma_frequency_eV": 2.2, "resistivity_times_mean_free_path_along_best_axis_1e-16_ohm_m2": 41.5, "resistivity_times_mean_free_path_along_worst_axis_1e-16_ohm_m2": 72.3}, "structure": {"cell": {"a": 15.996, "b": 4.872, "c": 5.897, "beta": 105.29}, "sites": [["Ba", "4i", 0.3609, 0, 0.9256], ["Sr", "4i", 0.114, 0, 0.5511], ["Pt", "2a", 0, 0, 0], ["Pt", "4i", 0.2702, 0, 0.3561]], "relaxed_in": "r²SCAN", "starting_structure": "a calculated one from the Alexandria database"}, "ground_state": {"method": "r²SCAN", "program": "dft", "energy_above_hull_meV_per_atom": 84, "magnetic_order": "none"}, "notes_on_the_results": {"notes": ["The plasma frequency is 2.20 eV at 14° from a, 1.71 along b and 1.56 at 14° from the normal to the ab plane, with a root mean square of 1.85. On their own k-mesh, these sums have 0.39 states per eV and atom at the Fermi level.", "The resistivity times λ is 41.5 × 10⁻¹⁶ Ω m² at 16° from a, 58.5 along b and 72.3 at 16° from the normal to the ab plane, with a harmonic mean of 54.5."]}, "run_times": {"this_property": ["r²SCAN single point with band energies, 5 runs (7 atoms, 200 k-points): from 10 s (bands at 104 k-points) to 22 s (bands at 320 k-points) on 16 vCPUs (Intel Xeon), summing to 80 s.", "BoltzTraP2, band interpolation and Boltzmann transport, 3 runs (7 atoms, 3 bands): from 2 s (104 irreducible k-points) to 5 s (704 irreducible k-points) on 4 vCPUs (AMD EPYC), summing to 10 s.", "Together these used 22 vCPU-minutes."]}}